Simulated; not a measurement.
{"formula": "RbCuC2", "space_group": "P4/mmm", "property": "refractive index and optical absorption", "method": {"name": "r²SCAN by independent particles, moved to HSE06's gap, without excitons, local fields, phonons or spin–orbit coupling", "program": "dft", "known_error": "In our tests on 54 crystals with direct gaps over 1.2 eV, it missed the refractive index measured below the gap by 3% on average, while Abbe numbers were about a quarter too high, and absorption near the edge was often only half the measured."}, "notes": ["Local fields, which are strong in a molecule or a molecular ion, would lower the index most along its bonds, and can halve the birefringence.", "The onsets share the error of HSE06's gap. In our tests on 80 compounds of Cu or Ag, HSE06 missed the measured gap by 0.35 eV on average, and was usually too narrow.", "The remaining notes are on the crystal's structure and ground state.", "A real form can lie above another if it is made at high pressure or temperature. DFT can also misrank two forms, as r²SCAN puts rutile above anatase, and hcp Co above bcc.", "In an intermetallic compound, boride, carbide or silicide of a transition metal, the gap in r²SCAN can be too wide as well as too narrow."], "structure": {"cell": {"a": 4.504, "c": 4.905}, "sites": [["Rb", "1a", 0, 0, 0], ["Cu", "1d", 0.5, 0.5, 0.5], ["C", "2h", 0.5, 0.5, 0.1271]], "relaxed_in": "r²SCAN", "starting_structure": "a measured one from the Crystallography Open Database"}, "values": {"refractive_index_at_long_wavelengths": 1.85, "electronic_permittivity": 3.51, "refractive_index_at_589_nm": 1.96, "refractive_index_at_589_nm_by_polarisation": {"across c": 1.69, "along c": 2.51}, "birefringence_at_long_wavelengths": 0.625, "birefringence_at_589_nm": 0.824, "abbe_number": 8.5, "onset_of_direct_absorption_at_1_per_μm_eV": 3.11, "onset_above_band_gap_eV": 0.13, "onset_of_direct_absorption_at_10_per_μm_eV": 3.3, "direct_absorption_at_589_nm_per_μm": 0, "efficiency_of_an_ideal_solar_cell_0.5_μm_thick_by_direct_absorption_percent": 3.2}, "ground_state": {"method": "r²SCAN", "program": "dft", "energy_above_hull_meV_per_atom": 271, "magnetic_order": "none"}, "notes_on_the_results": {"notes": ["Every transition is moved up by 1.06 eV, which makes the least direct gap 3.11 eV, as in HSE06. The band gap in HSE06 is 2.98 eV, and without phonons nothing is absorbed between the two.", "The transition across r²SCAN's least direct gap, at A, is allowed: its Kane energy 2|p|²/m is 1.93 eV, as a mean over polarisations (0.00 across c and 5.8 along c). Several states lie at each end, and the Kane energy is summed over those at one end.", "Some polarisation reaches 1 per μm at 3.11 eV, and at 3.83 eV all of them do, a spread of 0.72 eV. By axis, it is first reached at 3.83 eV across c and 3.11 eV along c.", "Up to 10 eV, the mean ε₂, smoothed by 0.1 eV, has peaks of 3.7 at 3.6 eV and 1.5 at 7.9 eV.", "The mean indices, the absorption, its onsets and the efficiency are from n and k averaged over the three principal polarisations, whose permittivities are the eigenvalues of the complex tensor. The electronic permittivity is the mean of those eigenvalues in the static limit, and so needn't be the mean index squared.", "Sunlight (AM1.5G) offers 2.0 mA/cm² above the band gap of 2.98 eV, of which a film 500 nm thick on a mirror, with no reflection at its front, absorbs 1.3 by direct transitions. With only the radiative loss of a perfect absorber with that gap, a film's efficiency would be 3.2%.", "The remaining notes are on the crystal's structure and ground state.", "Another structure of this formula, a measured one (COD 1536170) in space group P4_2/mmc, lies 7 meV per atom below the crystal."]}, "run_times": {"this_property": ["HSE06 single point with band energies (4 atoms, 5×5×5 k-mesh, bands at 4 k-points): 8 s on 16 vCPUs (Intel Xeon).", "r²SCAN single point with independent-particle optics (4 atoms, 144 k-points, 36-point k-mesh for the optics, 37 bands, k·p interpolation between the k-points): 20 s on 4 vCPUs (Intel Xeon).", "r²SCAN single point with independent-particle optics (4 atoms, 144 k-points, 1 k-point for the optics, 8 empty bands): 10 s on 4 vCPUs (Intel Xeon).", "Together these used 4.1 vCPU-minutes."]}}